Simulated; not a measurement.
{"material": "amorphous Ba₀.₉Ta₀.₁O₁.₁₅ on monolayer MoTe₂", "family": "amorphous insulators on monolayer channels", "design": {"channel": "MoTe2", "host": "Ba", "guest": "Ta", "share": 0.1, "nitrogen": 0}, "what": "band alignment of amorphous Ba₀.₉Ta₀.₁O₁.₁₅ and monolayer MoTe₂, as the mean of 13 stacks", "method": "A stack is periodic, with one perfect trigonal prismatic sheet of 12 formula units between the two faces of a film of the insulator. The film was melted and quenched alone by the learned potential PET-MAD, with every mass set to 25 u, and four hydrogens on each face, which extra anions balance (two H₂O in an oxide). Restraints kept it within 21 Å, the anions apart, and each hydrogen on an anion near its face. That potential, with D3's dispersion, laid the sheet on the film and set the stack's height. Then r²SCAN+rVV10 relaxed its atoms for up to about eight steps at Γ, and r²SCAN at one other k-point lined up the sheet and the film's middle by the potentials at their atoms. The insulator's edges are medians over 5 cells of the glass alone, which PET-MAD quenched and r²SCAN relaxed. They are from PBE0 with 1/ε∞ of exact exchange, in one snapshot of PET-MAD's zero-point and 300 K vibrations. The sheet is cut from the 2H crystal, as r²SCAN+rVV10 relaxes that. Its edges are the free sheet's in HSE06, each moved as spin–orbit coupling moves r²SCAN's. The code is our DFT code, but for the crystal, the spin–orbit shifts and the glass's ε∞, which are VASP's. VASP is version 6.6.1, in our patched build r9 for the channel, and our patched build r10 for the permittivity. Stacks and cells of the glass are tested by their structures, with limits of our own, and those that fail are left out of the means. A stack fails if its film flew apart in the melt, if its film is polarised, if it holds a molecule of N₂, or if it partly crystallised. A cell of the glass fails for either of the last two reasons, and also counts as partly crystallised if neighbouring cations' bond-order vectors q₆ overlap by over 0.5 on average. One with a bond between two anions is also run in r²SCAN on 2×2×2 k-points, and fails unless it has a gap of at least 0.5 eV there. Any that fail several tests are counted under only one. The method's own check against measurements was made without these tests. A film counts as polarised if its ions' formal charges, such as −2 for O, add up to a dipole of over 15 e Å, or if its potential varies by over 1 eV with depth. That potential is r²SCAN's at the atoms, less the bulk glass's, averaged over each of six layers 3 Å deep, and without the part that the two surfaces share in the median of this design's films. In 2 of the 5 cells of the glass that count, the relaxation stopped with a force of over 0.1 eV/Å left. The largest is 1.05 eV/Å. PET-MAD gives forces in two ways, as the gradient of its energy and by a quicker direct prediction, which needn't agree with it. The glass alone was quenched with the gradient. The stacks, and the glasses in the method's own check against measurements, were quenched with the direct forces. The optical permittivity is from r²SCAN in VASP.", "check_against_measurements": {"summary": "This method failed its check, against 20 barriers for holes by photoemission on MoS₂ and WS₂ of one or more layers. A change of insulator was 1.31 eV off (root mean square), where 0.5 was allowed and predicting no change gives 1.28. The values were 1.0 eV off, and the worst, one each of TiO₂ and ZnO, 2.5 eV. Three changes of channel on silica were 0.95 eV off, against 0.57. Six conduction edges by internal photoemission were from 0.4 eV too low to 1.4 eV too high. These figures are from before hydrogen was tethered to the anions in the melt. The channel's gap, which the barrier for electrons subtracts, is unchecked, as are the density, the permittivity and the bonds.", "properties": {}}, "caveats": ["A stack has a gap if r²SCAN gives it over 0.3 eV at its one k-point. The others are averaged in, and the mean is unsound if they are the majority.", "By our own rule, a cell is partly crystallised if its cations' strongest Bragg peak is over half a perfect crystal's. Glassy ones have 0.15 to 0.4 of it, and some lie between.", "The hybrid's gaps of these glasses can miss those of real films by about 2 eV either way. Silica's is 9.9 eV against a measured 8.9 (Afanas'ev and Stesmans, 2000).", "The quick quench leaves defects in some films, such as molecules of water, or silicon with under four anions."], "caution": "Some of these results are doubtful; see the notes after them.", "percent_of_stacks_with_a_gap": 23.077, "channel_gap_ev": 1.373, "values": {"electron_barrier_ev": null, "hole_barrier_ev": null, "insulator_gap_ev": 4.176, "density_g_cm3": 5.373, "optical_permittivity": 3.541}, "standard_errors_of_sampling": {"electron_barrier_ev": 0.131, "hole_barrier_ev": 0.143, "insulator_gap_ev": 0.055, "density_g_cm3": 0.108, "optical_permittivity": 0.071}, "standard_deviation_between_stacks_ev": 0.343, "with_the_glass_edges_from": {"r2scan": {"electron_barrier_ev": null, "hole_barrier_ev": null}, "hse06": {"electron_barrier_ev": null, "hole_barrier_ev": null}, "dielectric_dependent_pbe0_at_rest": {"electron_barrier_ev": null, "hole_barrier_ev": null}}, "tests_of_the_structures": {"stacks": {"calculated": 16, "passed": 13, "partly_crystallised": 2, "polarised": 1}, "cells_of_the_glass": {"calculated": 6, "passed": 5, "partly_crystallised": 1}}, "estimate_for_four_sheets": {"how": "No such stack was calculated. Four free sheets' edges are placed by the potentials at their outermost sheet's atoms, in the monolayer's line-up. They are from a 6×6 k-mesh, which can widen the gap by about 0.1 eV.", "electron_barrier_ev": null, "hole_barrier_ev": null, "channel_gap_ev": 1.36}, "definitions": "The barrier for holes is the channel's valence edge less the insulator's, and that for electrons is the insulator's conduction edge less the channel's. By our own rule, the glass's valence edge passes over one filled level for every 20 anions, which in oxides usually puts it 0.2 to 0.7 eV under the highest, and with nitrogen can put it further. Its conduction edge passes over up to as many empty levels that are spread over fewer than ten atoms.", "notes_on_the_results": {"caveats": ["The barriers rest on the dipoles of the film's faces, which the potential and the assumed amount of hydrogen set, and the standard errors leave that out. The potential feels no long-range field, and nothing keeps a film unpolarised. So a stack's barriers are for the film's middle, between faces whose own can differ by up to 1 eV in the stacks that count. An insulator that is grown on a sheet may meet it quite differently, and its screening of the sheet's gap isn't included."], "why_null": "Most of this design's stacks have no gap, so charge can cross their interfaces and pin the line-up. The mean barriers are left null, as are those of each stack with no gap."}, "run_times": ["r²SCAN and HSE06 on the channel in our DFT code, 2 runs (3 to 12 atoms): 17 to 235 s each on 16 vCPUs (AMD EPYC, Intel Xeon).", "melt and quench of the film with PET-MAD, 16 runs (135 atoms): 1,082 to 2,100 s each on 4 vCPUs (AMD EPYC, Intel Xeon).", "relaxation of the sheet on the film with PET-MAD and D3, 16 runs (171 atoms): 198 to 643 s each on 4 vCPUs (AMD EPYC, Intel Xeon).", "r²SCAN+rVV10 relaxation of the stack in our DFT code, 16 runs (171 atoms): 162 to 581 s each on 16 vCPUs (AMD EPYC, Intel Xeon).", "melt, quench and vibrations of the glass with PET-MAD, on its energy's gradient, 6 runs (90 atoms): 2,747 to 2,887 s each on 4 vCPUs (AMD EPYC).", "r²SCAN relaxation of the glass in our DFT code, 6 runs (90 atoms): 267 to 995 s each on 16 vCPUs (AMD EPYC, Intel Xeon).", "levels of the glass in our DFT code, once with HSE06 and twice with dielectric-dependent PBE0, 6 runs (90 atoms): 254 to 603 s each on 16 vCPUs (AMD EPYC, Intel Xeon)."]}